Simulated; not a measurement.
{"formula": "Cs3K2IrO6", "space_group": "C2/m", "property": "magnetic ordering temperature, exchange couplings and magnons", "method": {"name": "r²SCAN linear response, with a classical Monte Carlo", "program": "The DFT code and UppASD 6.0.2"}, "notes": ["These values belong to the calculated collinear order, which may well not be the real one, and another order would have others.", "The spins are turned slightly, with all the electrons free to relax, and the energy is mapped on E = −Σ J e·e over pairs of unit vectors, so a positive J favours parallel spins.", "The Curie–Weiss temperature is much rougher than an ordering temperature, and can have the wrong sign where couplings compete.", "A coupling's neighbours are the number of such pairs that an atom of its first site has, on average.", "An element's sites are numbered as they come in the structure.", "The values leave out spin–orbit coupling.", "The remaining notes are on the crystal's structure and ground state.", "Without a U, r²SCAN can turn an insulating oxide or halide with moments into a metal.", "The magnetic orders were compared without spin–orbit coupling, which is strong on Ir, and can change which is lowest.", "r²SCAN can give a metal moments that are too large, or that the real one lacks, and can choose the wrong order."], "caution": "Some of these results are doubtful; see the notes after them.", "values": {"curie_temperature_K": 59, "mean_field_temperature_K": 91, "curie_weiss_temperature_K": 91, "model_keeps_the_order": true, "magnon_bandwidth_meV": 50, "spin_wave_stiffness_meV_Å2": 108, "exchange_stiffness_pJ_per_m": 0.37, "mean_spins_with_what_they_induce_μB": {"Ir": 2.0}, "chief_couplings": [{"pair": "Ir–Ir", "distance_Å": 6.52, "neighbours": 4, "J_meV": 1.33}, {"pair": "Ir–Ir", "distance_Å": 6.54, "neighbours": 2, "J_meV": 0.28}, {"pair": "Ir–Ir", "distance_Å": 6.7, "neighbours": 2, "J_meV": 3.58}, {"pair": "Ir–Ir", "distance_Å": 7.69, "neighbours": 2, "J_meV": 6.41}, {"pair": "Ir–Ir", "distance_Å": 8.55, "neighbours": 4, "J_meV": -0.27}, {"pair": "Ir–Ir", "distance_Å": 10.09, "neighbours": 4, "J_meV": -0.12}, {"pair": "Ir–Ir", "distance_Å": 15.38, "neighbours": 2, "J_meV": 0.5}]}, "structure": {"cell": {"a": 6.543, "b": 11.291, "c": 6.698, "beta": 109.01}, "sites": [["Cs", "2a", 0, 0, 0], ["Cs", "4g", 0, 0.3295, 0], ["K", "4h", 0, 0.1662, 0.5], ["Ir", "2d", 0, 0.5, 0.5], ["O", "4i", 0.3188, 0, 0.6804], ["O", "8j", 0.1803, 0.3798, 0.6715]], "relaxed_in": "r²SCAN", "starting_structure": "a calculated one from the Alexandria database"}, "ground_state": {"method": "r²SCAN", "program": "dft", "energy_above_hull_meV_per_atom": 18, "magnetic_order": "ferromagnetic", "kind_of_order_is_decided_in_this_method": false}, "notes_on_the_results": {"notes": ["An oxide or a halide without a gap is often a false metal, whose couplings can be far from the real crystal's.", "In this calculation it is a metal. The moments on O1 (0.19 μB) and O2 (0.12 μB) count as induced, and not as spins. Induced moments are by Hirshfeld's partitioning.", "All of one atom's couplings add up to: Ir +23.6 meV. The model fades them out between 12 and 24 Å, and each sum is of the faded ones, though the chief couplings are given whole.", "In the model this order is stable against every small turn, so no spiral, canting or other order lies lower.", "The magnons are from linear spin-wave theory without anisotropy. Their stiffness is the geometric mean of three principal values that run from 38 to 470 meV Å². The higher magnons would be broadened by the electrons' spin flips.", "The response is on a k-mesh of 448 points, with a smearing of 0.1 eV.", "A metal's distant couplings converge slowly. In our test on 142 metals of up to 16 atoms, by the force theorem, a k-mesh 1.5 times as fine, with the couplings faded out by 36 Å, changed the mean-field temperature by a median 1%. It changed those stiffnesses and magnon speeds that we would give as values by a median 3%, and one in ten by over 14%, and it reversed the order's stability against small turns in 9 of the metals.", "The remaining notes are on the crystal's structure and ground state.", "The gap with spin–orbit coupling isn't given, since it didn't pass our checks.", "The magnetic order is undecided, since the lowest states are too close to rank with confidence."]}, "run_times": {"this_property": ["r²SCAN single point (12 atoms, 4×4×4 k-mesh, spin-polarised, light settings): 21 s on 4 vCPUs (Intel Xeon).", "r²SCAN single point with exchange couplings (12 atoms, 448 k-points, spin-polarised): 7.8 min on 8 vCPUs (Intel Xeon).", "UppASD, classical Heisenberg Monte Carlo temperature scan with the model's ground state and spin waves (1 spin and 127 couplings per cell, supercells of some thousands of spins): 90 s on 2 vCPUs (Intel Xeon).", "Together these used 67 vCPU-minutes."]}}